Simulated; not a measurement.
{"formula": "C5H9N9", "space_group": "P2_1/m", "property": "refractive index and optical absorption", "method": {"name": "r²SCAN+rVV10 by independent particles, moved to HSE06's gap, without excitons, local fields, phonons or spin–orbit coupling", "program": "dft", "known_error": "In our tests on three crystals of molecules or rare-gas atoms the refractive index was 6 to 9% too high, partly because their relaxed cells are denser than the measured ones."}, "notes": ["Local fields, which are strong in a molecule or a molecular ion, would lower the index most along its bonds, and can halve the birefringence.", "The onsets rest on HSE06's gap, which is too narrow in such crystals, and leave out excitons, which lower a real edge and so take back much of that error, or reverse it. In our two tests, that gap lay 0.3 and 0.4 eV above the measured edge of absorption.", "Coordinates of k are in the reciprocal axes of the conventional cell.", "The remaining notes are on the crystal's structure and ground state.", "In a crystal of molecules, the gap in r²SCAN+rVV10 was typically 35 to 45% narrower than by G₀W₀ in our tests."], "values": {"refractive_index_at_long_wavelengths": 1.73, "electronic_permittivity": 3.0, "refractive_index_at_589_nm": 1.76, "refractive_index_at_589_nm_by_polarisation": {"at 24° from a": 1.52, "along b": 1.87, "at 28° from c": 1.88}, "birefringence_at_long_wavelengths": 0.324, "birefringence_at_589_nm": 0.355, "abbe_number": 33, "onset_of_direct_absorption_at_1_per_μm_eV": 4.57, "onset_above_band_gap_eV": 0.2, "onset_of_direct_absorption_at_10_per_μm_eV": 4.63, "direct_absorption_at_589_nm_per_μm": 0, "efficiency_of_an_ideal_solar_cell_0.5_μm_thick_by_direct_absorption_percent": 0.0}, "structure": {"cell": {"a": 3.652, "b": 19.088, "c": 5.655, "beta": 94.18}, "sites": [["C", "2e", 0.1472, 0.25, 0.0671], ["C", "4f", 0.1071, 0.5676, 0.2156], ["C", "4f", 0.5246, 0.6869, 0.6107], ["H", "2e", 0.3337, 0.25, 0.9248], ["H", "4f", -0.0249, 0.2036, 0.0518], ["H", "4f", -0.0141, 0.5209, 0.2878], ["H", "4f", 0.1006, 0.1007, 0.8754], ["H", "4f", 0.3078, 0.5532, 0.0904], ["N", "2e", 0.3476, 0.25, 0.3019], ["N", "4f", 0.2865, 0.6068, 0.4104], ["N", "4f", 0.3497, 0.6754, 0.3987], ["N", "4f", 0.4125, 0.5775, 0.6098], ["N", "4f", 0.4345, 0.1276, 0.258]], "relaxed_in": "r²SCAN+rVV10", "starting_structure": "a measured one from the Crystallography Open Database"}, "ground_state": {"method": "r²SCAN+rVV10", "program": "dft", "energy_above_hull_meV_per_atom": 295, "magnetic_order": "none"}, "notes_on_the_results": {"notes": ["Every transition is moved up by 0.98 eV, which makes the least direct gap 4.56 eV, as in HSE06. The band gap in HSE06 is 4.37 eV, and without phonons nothing is absorbed between the two.", "The transition across r²SCAN+rVV10's least direct gap, at the zone-boundary point k = (0.5, 0, 0), is forbidden or nearly so: its Kane energy 2|p|²/m is under 0.01 eV. The first transition at that point whose mean Kane energy is 1 eV or more lies 1.60 eV higher. But absorption is strong just above that gap, so the transition across the least direct gap doesn't describe the edge.", "Some polarisation reaches 1 per μm at 4.56 eV, and at 4.73 eV all of them do, a spread of 0.17 eV. The first polarisation lies at 19° from c and the last along b, 90° apart.", "Up to 12 eV, the mean ε₂, smoothed by 0.1 eV, has 7 peaks, of which the lowest in energy and the most prominent are 1.7 at 4.8 eV, 6.0 at 6.3 eV, 2.9 at 6.8 eV and 4.9 at 7.4 eV.", "The remaining notes are on the crystal's structure and ground state.", "Its volume ends 8% smaller than in the measured structure from which it began. The calculation leaves out thermal and zero-point expansion."]}, "run_times": {"this_property": ["HSE06 single point with band energies (46 atoms, 15 k-points, bands at 7 k-points): 22 s on 16 vCPUs (AMD EPYC).", "r²SCAN+rVV10 single point with independent-particle optics (46 atoms, 48 k-points, 12-point k-mesh for the optics, 176 bands, k·p interpolation between the k-points): 25 s on 16 vCPUs (AMD EPYC).", "r²SCAN+rVV10 single point with independent-particle optics (46 atoms, 48 k-points, 1 k-point for the optics, 67 empty bands): 20 s on 16 vCPUs (AMD EPYC).", "Together these used 18 vCPU-minutes."]}}